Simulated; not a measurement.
{"formula": "ZnCrO4", "space_group": "P2_1/c", "property": "refractive index and optical absorption", "method": {"name": "r²SCAN by independent particles, moved to HSE06's gap, without excitons, local fields, phonons or spin–orbit coupling", "program": "dft", "known_error": "In our tests on 54 crystals with direct gaps over 1.2 eV, it missed the refractive index measured below the gap by 3% on average, while Abbe numbers were about a quarter too high, and absorption near the edge was often only half the measured."}, "notes": ["The chromate ion also absorbs light below this gap, by an excitation within the ion, so the gap is no edge of absorption. The onsets and the Abbe number are then too high, and the index too low.", "The onsets share the error of HSE06's gap. We have no test on chromates, and in our tests on 35 oxides of other early transition metals with wide gaps, HSE06 lay 1.0 eV above the measured edge of absorption on average.", "Coordinates of k are in the reciprocal axes of the conventional cell.", "The remaining notes are on the crystal's structure and ground state.", "The gap in r²SCAN is typically 20 to 30% too narrow, by our tests."], "caution": "The crystal's structure or ground state is in some doubt; see the notes after the results.", "structure": {"cell": {"a": 5.138, "b": 8.171, "c": 8.073, "beta": 115.4}, "sites": [["Zn", "4e", 0.0924, 0.0385, 0.3368], ["Cr", "4e", 0.3485, 0.7001, 0.5825], ["O", "4e", 0.1378, 0.6326, 0.0316], ["O", "4e", 0.2272, 0.5806, 0.4043], ["O", "4e", 0.3325, 0.6056, 0.756], ["O", "4e", 0.3205, 0.2586, 0.8635]], "relaxed_in": "r²SCAN", "starting_structure": "a calculated one from the Alexandria database"}, "values": {"refractive_index_at_long_wavelengths": 2.19, "electronic_permittivity": 4.8, "refractive_index_at_589_nm": 2.31, "refractive_index_at_589_nm_by_polarisation": {"at 9° from a": 2.29, "along b": 2.3, "nearly perpendicular to the ab plane": 2.33}, "birefringence_at_long_wavelengths": 0.031, "birefringence_at_589_nm": 0.035, "abbe_number": 14, "onset_of_direct_absorption_at_1_per_μm_eV": 3.7, "onset_above_band_gap_eV": 0.11, "onset_of_direct_absorption_at_10_per_μm_eV": 3.9, "direct_absorption_at_589_nm_per_μm": 0, "efficiency_of_an_ideal_solar_cell_0.5_μm_thick_by_direct_absorption_percent": 0.6}, "ground_state": {"method": "r²SCAN", "program": "dft", "energy_above_hull_meV_per_atom": 27, "magnetic_order": "none"}, "notes_on_the_results": {"notes": ["Every transition is moved up by 1.16 eV, which makes the least direct gap 3.61 eV, as in HSE06. That is also its band gap, to within 0.02 eV.", "The transition across r²SCAN's least direct gap, at the zone-boundary point k = (0.5, 0, 0), is weak: its Kane energy 2|p|²/m is 0.09 eV, as a mean over polarisations. The first transition at that point whose mean Kane energy is 1 eV or more lies 0.83 eV higher.", "Some polarisation reaches 1 per μm at 3.61 eV, and at 3.83 eV all of them do, a spread of 0.22 eV. The first polarisation lies at 32° from a and the last nearly perpendicular to the bc plane, 67° apart.", "Up to 11 eV, the mean ε₂, smoothed by 0.1 eV, has peaks of 7.6 at 4.4 eV and 7.4 at 6.8 eV.", "The remaining notes are on the crystal's structure and ground state.", "The crystal's relaxation moved far from the starting structure.", "The crystal lies 27 meV per atom above another structure of this formula, one from the Materials Project in space group Cmcm."]}, "run_times": {"this_property": ["HSE06 single point with band energies (24 atoms, 36 k-points, bands at 7 k-points): 37 s on 16 vCPUs (AMD EPYC).", "r²SCAN single point with independent-particle optics (24 atoms, 60 k-points, 188 bands, k·p interpolation between the k-points): 2.3 min on 4 vCPUs (AMD EPYC).", "r²SCAN single point with independent-particle optics (24 atoms, 60 k-points, 1 k-point for the optics, 54 empty bands): 45 s on 4 vCPUs (AMD EPYC).", "Together these used 22 vCPU-minutes."]}}